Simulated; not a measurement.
{"subject": "A step of wet etching: the Si–H bond of Si(SiH₃)(CH₃)(OH)–H, attacked in water by H₂O₂, as an oxidant, with 3 further water molecules", "context": "The cluster is a free molecule that stands for one site of silicon with carbon, with no lattice to hold it. The etchant is met in peroxide baths. Clusters and etchants are crossed systematically, so this needn't be a workable etch, and one step's rate isn't a film's etch rate.", "cluster_smiles": "C[Si:1](O)([SiH3])[H:2]", "etchant_smiles": "[OH:3][OH:4]", "numbered_atoms": "1 is the centre, 2 leaves it, and 3 or an atom like it attacks, and parts from 4. Protons on N, O, S and halogens are free to move, so the names are of the starting forms.", "total_charge": 0, "method": {"search": "A learned potential (OrbMol-v2), with a correction for the solvent that we fitted to DFT, searched at random for the complexes, intermediates and saddles, with protons passing directly or by way of the other molecules. It kept only paths on which the named etchant breaks the named bond, though a water may bind the centre too, and which leave the cluster's other bonds whole. So an attack by another of the molecules, on another bond or on a capping group may be faster. Most of that search ran on a quicker network that we taught to copy the potential, which then refined the lowest. A further search sought only a 1,2-shift, in which the oxidant's O binds one end of the bond, and the other end moves on to it as the oxidant splits. All structures are closed shells, so no path by way of radicals, or of the solid's own electrons and holes, was searched.", "structures_and_vibrations": "B3LYP-D4 in PySCF, in a C-PCM continuum of water with SMD's radii (but at least 2 Å for metals), then converged the lowest candidates, followed each saddle downhill to both its ends by relaxations in short steps, and gave the vibrations, by differences of its forces. Its basis is def2-SVP on H to F, and def2-TZVP on heavier atoms without the main groups' f functions, with diffuse functions on N, chalcogens and halogens. Every structure, vibration and energy here is from DFT or beyond. ", "energies": "Final energies are single points by PySCF, in the def2-TZVPD basis with density fitting, in SMD's continuum of water at 25 °C, with SMD18's radii for Br and I and at least 2 Å for each metal. Elements past Kr have def2's scalar-relativistic core potentials, and there is no other relativity, no spin–orbit coupling and no counterpoise correction. The second continuum is C-PCM, with 1.2 times the van der Waals radii (1.32 Å for H, and at least 2.4 Å for metals) and no surface tensions. The values in a vacuum are on the same structures. There most ions with two or more negative charges don't bind their last electrons, which only the basis holds in. CCSD(T) is a composite estimate of its basis limit in a vacuum, with ωB97M-V's solvation energy added: Hartree–Fock in quadruple zeta, MP2's correlation extrapolated from triple and quadruple zeta (both by PySCF), and Psi4's DLPNO-CCSD(T) less its local MP2 in triple zeta, with its normal cut-offs, but for a tight one on pairs and looser ones on triples. The bases are jun-cc-pV(n+d)Z for H, B to F and Al to Cl, cc-pwCVnZ for the d block, and aug-cc-pwCVnZ less its highest diffuse shell for the heavier p block, with core potentials from Cu on. The d block's outer cores and the heavier p block's d shells are correlated, and other cores are frozen. On 14 small reactions of ours, the local approximation was 0.014 eV (0.6% of their mean size) from canonical CCSD(T) on average, and at most 0.04 eV (3%), and bound every complex a little too weakly.", "charges_and_bond_orders": "Charges, Wiberg's bond orders (both in intrinsic atomic orbitals) and frontier levels are ωB97M-V's in SMD. Atoms are numbered by their lines in that point's own structure, and angles are in degrees.", "free_energies": "A free energy adds to each method's energy the zero-point and thermal terms of a rigid rotor and harmonic oscillator, with Grimme's free-rotor entropy for soft modes, at 1 mol/L. Each state is the lowest arrangement that was found for it, with no symmetry number or entropy of conformers, so values are for one bond. Changes of conformer and of hydrogen bonds, the moves of protons away from an intermediate's centre or within the reactants' and products' complexes, and a metal's uptake of water are all taken to be fast.", "barriers_and_rates": "The barrier is the largest rise in free energy along the path, from the separate reactants, their complex, or any intermediate that is reached before that rise's top. B3LYP-D4, with estimated thermal terms, judges which minima off the path are so reached. But where such a minimum seemed deep enough to raise the barrier, and its way in lay within about 30 kJ/mol of that top, ωB97M-V at 25 °C settles it for all methods. Every method's barrier is along the path that is lowest by ωB97M-V, which needn't be its own lowest. Rates are Eyring's, with no tunnelling or recrossing. The continuum is that of pure water at 25 °C at every temperature, which is a rough stand-in for a hot or concentrated bath, and its own entropy is counted in the energy. Bringing molecules together costs a gas's entropy here, so a barrier from the separate reactants probably grows too fast with temperature, by roughly 15 kJ/mol in 100 K, and these rates give no reliable activation energy."}, "known_errors": "These calculations missed their check against measurements, in every method. On 31 measured rates of molecules in water, ωB97M-V's barriers are 13 kJ/mol (17%) off on average, which is over a hundredfold in rate. It orders 49 of 53 clearly different pairs of molecules' rates rightly, but its differences are about as far off as the measured ones are large. Against 19 etch rates of Si, Ge and their compounds, each taken as one site's barrier, it's 27 kJ/mol (30%) off, and orders only 16 of 21 clear pairs rightly, so it doesn't predict selectivities. Its 22 activation energies are 30 kJ/mol (51%) too low on average. No molecule tested an oxidation, fluoride's attack on Si, or any bond of Si or Ge but Si–O, and nothing tested HfO₂, ZrO₂, a low-k film or any III–V compound but AlN. For Si–Si and Si–H bonds, ωB97M-V's barriers are 4 kJ/mol (5%) off on average against five etch rates of silicon, in baths with no oxidant. In our oxidations by peroxides, ωB97M-V is on average 14 kJ/mol (about 12% of the barrier) above CCSD(T) at 100 highest saddles whose O–O is over 1.7 Å, by up to 49, but on average level with it at 292 shorter ones. So a barrier with a long O–O is probably too high, and its choice between two mechanisms with unlike O–O lengths is unreliable. The products' complex is the lowest oxidised form that was found, which may lie further steps beyond the last saddle. In our own tests, three new searches in place of the one, with an earlier and less thorough way of following them up, moved 102 barriers by 4 kJ/mol (6%) on average, 13 of them by over 10, and by at most 26. Converging and vibrating the structures again in a triple-zeta basis on every atom moved 21 smaller cases' barriers by 1.2 kJ/mol (1.4%) on average, and by at most 4. The forces leave out the grid's response. Adding it, on a finer grid, moved 34 structures' free energies by 0.3 kJ/mol on average (0.4% of a typical barrier), and by at most 3.", "separate_reactants": {"about": "The zero of every level is the cluster alone at 1 mol/L, and the etchant together with its waters at 1 mol/L, each in the continuum.", "cluster": {"centre": "Si2", "centre's_charge": 1.09, "centre's_neighbours": [{"atoms": "Si2–H8", "group": "H, which leaves", "length_ang": 1.492, "bond_order": 0.89, "charge": -0.19}, {"atoms": "Si2–C1", "group": "CH₃", "length_ang": 1.858, "bond_order": 0.88, "charge": -0.9, "angle_from_the_leaving_atom": 110}, {"atoms": "Si2–O3", "group": "OH", "length_ang": 1.675, "bond_order": 0.73, "charge": -0.91, "hydrogen_bonds_accepted": 0, "angle_from_the_leaving_atom": 109}, {"atoms": "Si2–Si4", "group": "SiH₃", "length_ang": 2.355, "bond_order": 0.94, "charge": 0.32, "angle_from_the_leaving_atom": 109}], "highest_filled_eV": -9.575, "lowest_empty_eV": 0.987}, "etchant_with_its_waters": {"molecules": "H₂O₂ + 3 H₂O", "highest_filled_eV": -10.452}}, "mechanism": "oxidation in several steps", "lowest_path_found": [{"point": "the reactants' complex", "molecules": "Si₂CH₈O + H₂O₂ + 3 H₂O", "free_energy_at_25_C_kJ_per_mol": {"ωB97M-V": 24.7, "PBE0-D3(BJ)": 19.6, "r²SCAN-D4": 17.8, "LC-ωPBE-D3(BJ)": 25.3, "CCSD(T)": 27.5, "ωB97M-V in C-PCM": 23.8}, "energy_without_thermal_terms_by_ωB97M-V_kJ_per_mol": -30.0, "centre": "Si2", "centre's_charge": 1.07, "centre's_neighbours": [{"atoms": "Si2–H5", "group": "H, which leaves", "length_ang": 1.491, "bond_order": 0.89, "charge": -0.18}, {"atoms": "Si2–C1", "group": "CH₃", "length_ang": 1.859, "bond_order": 0.89, "charge": -0.89, "angle_from_the_leaving_atom": 111}, {"atoms": "Si2–O3", "group": "OH", "length_ang": 1.675, "bond_order": 0.72, "charge": -0.87, "hydrogen_bonds_accepted": 2, "angle_from_the_leaving_atom": 109}, {"atoms": "Si2–Si4", "group": "SiH₃", "length_ang": 2.353, "bond_order": 0.95, "charge": 0.33, "angle_from_the_leaving_atom": 109}]}, {"point": "saddle 1", "what": "Between the two ends of its descents, Si2–O7 forms, H19 moves from O9 to O10 and H22 moves from O7 to O9.", "unstable_mode_per_cm": "551i", "that_mode_mostly_changes": ["O9–H19", "O10–H19"], "free_energy_at_25_C_kJ_per_mol": {"ωB97M-V": 90.8, "PBE0-D3(BJ)": 85.5, "r²SCAN-D4": 72.4, "LC-ωPBE-D3(BJ)": 91.9, "CCSD(T)": 106.0, "ωB97M-V in C-PCM": 96.6}, "energy_without_thermal_terms_by_ωB97M-V_kJ_per_mol": 39.3, "note": "By ωB97M-V, with the thermal terms, it lies under a neighbouring minimum, and so is no barrier from that side.", "centre": "Si2", "centre's_charge": 1.07, "centre's_neighbours": [{"atoms": "Si2–H5", "group": "H, which leaves", "length_ang": 1.49, "bond_order": 0.88, "charge": -0.21}, {"atoms": "Si2–C1", "group": "CH₃", "length_ang": 1.884, "bond_order": 0.85, "charge": -0.88, "angle_from_the_leaving_atom": 117}, {"atoms": "Si2–O3", "group": "OH", "length_ang": 1.811, "bond_order": 0.51, "charge": -0.91, "hydrogen_bonds_accepted": 1, "angle_from_the_leaving_atom": 88}, {"atoms": "Si2–Si4", "group": "SiH₃", "length_ang": 2.382, "bond_order": 0.89, "charge": 0.27, "angle_from_the_leaving_atom": 127}, {"atoms": "Si2–O7", "group": "O(O)", "length_ang": 1.928, "bond_order": 0.41, "charge": -0.53, "hydrogen_bonds_accepted": 1, "angle_from_the_leaving_atom": 86}], "other_changing_bonds": [{"atoms": "O7–H22", "length_ang": 1.538, "bond_order": 0.18}, {"atoms": "O9–H19", "length_ang": 1.238, "bond_order": 0.39}, {"atoms": "O9–H22", "length_ang": 1.031, "bond_order": 0.65}, {"atoms": "O10–H19", "length_ang": 1.183, "bond_order": 0.44}]}, {"point": "intermediate 1", "what": "an adduct", "molecules": "Si₂CH₉O₃⁻ + H₃O⁺ + 2 H₂O", "free_energy_at_25_C_kJ_per_mol": {"ωB97M-V": 93.6, "PBE0-D3(BJ)": 89.4, "r²SCAN-D4": 76.7, "LC-ωPBE-D3(BJ)": 95.8, "CCSD(T)": 108.3, "ωB97M-V in C-PCM": 100.7}, "energy_without_thermal_terms_by_ωB97M-V_kJ_per_mol": 36.8, "centre": "Si2", "centre's_charge": 1.07, "centre's_neighbours": [{"atoms": "Si2–H5", "group": "H, which leaves", "length_ang": 1.491, "bond_order": 0.87, "charge": -0.21}, {"atoms": "Si2–C1", "group": "CH₃", "length_ang": 1.885, "bond_order": 0.84, "charge": -0.88, "angle_from_the_leaving_atom": 117}, {"atoms": "Si2–O3", "group": "OH", "length_ang": 1.827, "bond_order": 0.49, "charge": -0.9, "hydrogen_bonds_accepted": 1, "angle_from_the_leaving_atom": 87}, {"atoms": "Si2–Si4", "group": "SiH₃", "length_ang": 2.383, "bond_order": 0.88, "charge": 0.27, "angle_from_the_leaving_atom": 127}, {"atoms": "Si2–O7", "group": "O(O)", "length_ang": 1.897, "bond_order": 0.43, "charge": -0.55, "hydrogen_bonds_accepted": 1, "angle_from_the_leaving_atom": 87}]}, {"point": "saddle 2", "what": "Between the two ends of its descents, H5–O7 forms, Si2–H5 breaks, O6–O7 breaks and H25 moves from O10 to O6.", "unstable_mode_per_cm": "399i", "that_mode_mostly_changes": ["H5–O7", "O6–O7"], "free_energy_at_25_C_kJ_per_mol": {"ωB97M-V": 121.1, "PBE0-D3(BJ)": 104.8, "r²SCAN-D4": 81.4, "LC-ωPBE-D3(BJ)": 131.0, "CCSD(T)": 125.6, "ωB97M-V in C-PCM": 121.0}, "energy_without_thermal_terms_by_ωB97M-V_kJ_per_mol": 67.1, "centre": "Si2", "centre's_charge": 1.13, "centre's_neighbours": [{"atoms": "Si2–H5", "group": "H, which leaves", "length_ang": 1.574, "bond_order": 0.66, "charge": -0.23}, {"atoms": "Si2–C1", "group": "CH₃", "length_ang": 1.878, "bond_order": 0.83, "charge": -0.9, "angle_from_the_leaving_atom": 98}, {"atoms": "Si2–O3", "group": "OH", "length_ang": 1.821, "bond_order": 0.47, "charge": -0.85, "hydrogen_bonds_accepted": 2, "angle_from_the_leaving_atom": 157}, {"atoms": "Si2–Si4", "group": "SiH₃", "length_ang": 2.357, "bond_order": 0.91, "charge": 0.29, "angle_from_the_leaving_atom": 92}, {"atoms": "Si2–O7", "group": "O(O)", "length_ang": 1.768, "bond_order": 0.59, "charge": -0.52, "hydrogen_bonds_accepted": 0, "angle_from_the_leaving_atom": 70}], "other_changing_bonds": [{"atoms": "H5–O7", "length_ang": 1.915, "bond_order": 0.11}, {"atoms": "O6–O7", "length_ang": 1.571, "bond_order": 0.84}, {"atoms": "O6–H25", "length_ang": 1.078, "bond_order": 0.56}, {"atoms": "O10–H25", "length_ang": 1.399, "bond_order": 0.27}]}, {"point": "the products' complex", "molecules": "Si₂CH₈O₂ + 4 H₂O", "free_energy_at_25_C_kJ_per_mol": {"ωB97M-V": -427.5, "PBE0-D3(BJ)": -425.5, "r²SCAN-D4": -429.1, "LC-ωPBE-D3(BJ)": -428.0, "CCSD(T)": -434.3, "ωB97M-V in C-PCM": -430.2}, "energy_without_thermal_terms_by_ωB97M-V_kJ_per_mol": -488.5, "centre": "Si2", "centre's_charge": 1.38, "centre's_neighbours": [{"atoms": "Si2–H5", "group": "H(O), which leaves", "length_ang": 2.286, "bond_order": 0, "charge": 0.39}, {"atoms": "Si2–C1", "group": "CH₃", "length_ang": 1.854, "bond_order": 0.85, "charge": -0.91}, {"atoms": "Si2–O3", "group": "OH", "length_ang": 1.666, "bond_order": 0.75, "charge": -0.9, "hydrogen_bonds_accepted": 1}, {"atoms": "Si2–Si4", "group": "SiH₃", "length_ang": 2.352, "bond_order": 0.93, "charge": 0.32}, {"atoms": "Si2–O7", "group": "OH", "length_ang": 1.666, "bond_order": 0.74, "charge": -0.9, "hydrogen_bonds_accepted": 1}]}], "barrier": {"at_25_C_kJ_per_mol": {"ωB97M-V": 121.1, "PBE0-D3(BJ)": 104.8, "r²SCAN-D4": 81.4, "LC-ωPBE-D3(BJ)": 131.0, "CCSD(T)": 125.6, "ωB97M-V in C-PCM": 121.0}, "range_over_the_methods_kJ_per_mol": 49.6, "that_range_as_percent_of_ωB97M-V's_barrier": 41, "by_ωB97M-V_it_runs": "from the separate reactants to saddle 2", "its_parts_by_ωB97M-V_kJ_per_mol": {"energy_in_a_vacuum": 15.4, "the_continuum": 51.7, "zero_point_energy": -1.0, "thermal_enthalpy": -3.8, "minus_T_times_entropy": 58.9}, "the_same_rise_by_the_structures'_B3LYP-D4_kJ_per_mol": 117.7}, "rates": [{"celsius": 25, "barrier_by_ωB97M-V_kJ_per_mol": 121.1, "log10_of_the_rate_per_second_with_1_mol_per_L_of_etchant": {"ωB97M-V": -8.4, "PBE0-D3(BJ)": -5.6, "r²SCAN-D4": -1.5, "LC-ωPBE-D3(BJ)": -10.1, "CCSD(T)": -9.2, "ωB97M-V in C-PCM": -8.4}, "log10_of_the_dilute_rate_constant_from_the_separate_reactants_by_ωB97M-V_L_per_mol_s": -8.4}, {"celsius": 80, "barrier_by_ωB97M-V_kJ_per_mol": 132.4, "log10_of_the_rate_per_second_with_1_mol_per_L_of_etchant": {"ωB97M-V": -6.7, "PBE0-D3(BJ)": -4.3, "r²SCAN-D4": -0.9, "LC-ωPBE-D3(BJ)": -8.2, "CCSD(T)": -7.4, "ωB97M-V in C-PCM": -6.7}}], "another_path": {"mechanism": "oxidation in one step", "points": ["the reactants' complex", {"point": "saddle 3", "what": "Between the two ends of its descents, Si2–O7 forms, H5–O7 forms, Si2–H5 breaks, O6–O7 breaks, H21 moves from O8 to O9, H22 moves from O9 to O6, H24 moves from O10 to O8 and H25 moves from O7 to O10.", "unstable_mode_per_cm": "893i", "that_mode_mostly_changes": ["H5–O7", "Si2–H5"], "free_energy_at_25_C_kJ_per_mol": {"ωB97M-V": 162.4, "PBE0-D3(BJ)": 126.3, "r²SCAN-D4": 83.3, "LC-ωPBE-D3(BJ)": 186.4, "CCSD(T)": 138.2, "ωB97M-V in C-PCM": 162.5}, "energy_without_thermal_terms_by_ωB97M-V_kJ_per_mol": 117.0, "centre": "Si2", "centre's_charge": 1.15, "centre's_neighbours": [{"atoms": "Si2–H5", "group": "H, which leaves", "length_ang": 1.617, "bond_order": 0.54, "charge": -0.04}, {"atoms": "Si2–C1", "group": "CH₃", "length_ang": 1.854, "bond_order": 0.89, "charge": -0.89, "angle_from_the_leaving_atom": 106}, {"atoms": "Si2–O3", "group": "OH", "length_ang": 1.641, "bond_order": 0.81, "charge": -0.92, "hydrogen_bonds_accepted": 0, "angle_from_the_leaving_atom": 107}, {"atoms": "Si2–Si4", "group": "SiH₃", "length_ang": 2.357, "bond_order": 0.92, "charge": 0.34, "angle_from_the_leaving_atom": 104}, {"atoms": "Si2–O7", "group": "OH(O)", "length_ang": 2.852, "bond_order": 0.1, "charge": -0.47, "hydrogen_bonds_accepted": 0, "angle_from_the_leaving_atom": 15}], "other_changing_bonds": [{"atoms": "H5–O7", "length_ang": 1.359, "bond_order": 0.33}, {"atoms": "O6–O7", "length_ang": 1.809, "bond_order": 0.6}]}, "the products' complex"], "barrier_at_25_C_kJ_per_mol": {"ωB97M-V": 162.4, "PBE0-D3(BJ)": 126.3, "r²SCAN-D4": 83.3, "LC-ωPBE-D3(BJ)": 186.4, "CCSD(T)": 138.2, "ωB97M-V in C-PCM": 162.5}}, "net_reaction": {"about": "That bond's reaction with the neutral reagent, between separate molecules in the continuum with no explicit water, each at 1 mol/L but for water, which is pure. The path's own products may differ from these, as by taking up water. Against eight measured equilibria, ωB97M-V's net reactions are 28 kJ/mol (109%) too favourable for the four in which HF replaces a borate's OH, and 6 (47%) off on average for the rest.", "smiles": "C[SiH](O)[SiH3] + OO >> C[Si](O)(O)[SiH3] + O", "free_energy_at_25_C_kJ_per_mol": {"ωB97M-V": -441.6, "PBE0-D3(BJ)": -434.5, "r²SCAN-D4": -438.2, "LC-ωPBE-D3(BJ)": -441.8, "CCSD(T)": -452.4, "ωB97M-V in C-PCM": -438.8}, "energy_without_thermal_terms_by_ωB97M-V_kJ_per_mol": -459.6}, "other_saddles_or_held_points": {"about": "These are the structures' own B3LYP-D4 energies, with no thermal terms, above the reactants' complex. None is on the paths above.", "list": [{"between": ["the products' complex", "an adduct"], "is_a_saddle": true, "energy_kJ_per_mol": 95.1, "changing_bonds_ang": ["Si–H 1.60", "H–O 1.74", "O–O 1.70"]}]}, "starts_in_the_search": 12028, "series": ["Si(SiH₃)(OH)R–H, in which what changes is the group R on the centre", "Si(SiH₃)(CH₃)(OH)–H with each etchant"], "structures_ang": {"the separate cluster": ["C -1.124 0.175 1.415", "Si -0.576 0.082 -0.359", "O -1.131 -1.384 -0.948", "Si 1.766 0.214 -0.574", "H -0.683 -0.644 2.006", "H -2.222 0.112 1.487", "H -0.802 1.132 1.858", "H -1.189 1.190 -1.148", "H -0.926 -1.612 -1.867", "H 2.182 0.013 -1.990", "H 2.265 1.547 -0.134", "H 2.438 -0.826 0.253"], "the reactants' complex": ["C 0.714 -2.864 -0.391", "Si 1.424 -1.304 0.329", "O 0.492 -0.043 -0.260", "Si 1.345 -1.272 2.680", "H 2.834 -1.115 -0.119", "O -1.366 2.829 -1.515", "O -2.683 2.444 -1.071", "O 0.595 2.516 0.423", "O -2.172 0.300 0.480", "O -0.488 0.616 -2.752", "H 1.305 -3.738 -0.072", "H -0.326 -3.009 -0.057", "H 0.726 -2.821 -1.493", "H 0.672 0.897 0.032", "H 2.186 -2.354 3.263", "H -0.053 -1.466 3.157", "H 1.834 0.028 3.214", "H -1.083 2.057 -2.086", "H -2.502 1.690 -0.440", "H 1.375 3.023 0.149", "H -0.113 2.759 -0.220", "H -1.242 0.080 0.243", "H -2.146 0.492 1.430", "H -1.208 0.018 -3.007", "H -0.121 0.237 -1.919"], "saddle 1": ["C 2.257 1.859 0.154", "Si 0.914 0.543 0.053", "O 1.927 -0.813 -0.592", "Si -0.383 0.575 -1.946", "H 0.686 -0.291 1.266", "O -0.290 2.068 2.100", "O -0.512 1.663 0.710", "O 0.336 -2.926 -0.317", "O -2.492 0.068 1.077", "O -2.038 -2.217 0.425", "H 2.778 1.935 -0.815", "H 3.014 1.573 0.905", "H 1.871 2.856 0.415", "H 2.340 -0.667 -1.457", "H -1.159 -0.686 -2.139", "H -1.355 1.691 -2.133", "H 0.560 0.646 -3.104", "H 0.132 2.938 1.992", "H -2.217 -1.092 0.742", "H 0.990 -2.176 -0.451", "H 0.735 -3.500 0.355", "H -1.711 0.725 0.931", "H -2.701 0.086 2.025", "H -1.079 -2.443 0.145", "H -2.605 -2.415 -0.340"], "intermediate 1": ["C 2.287 1.834 0.146", "Si 0.872 0.590 0.080", "O 1.841 -0.822 -0.558", "Si -0.425 0.615 -1.919", "H 0.637 -0.232 1.302", "O -0.261 2.168 2.094", "O -0.487 1.757 0.704", "O 0.325 -2.916 -0.268", "O -2.505 0.064 1.067", "O -1.993 -2.300 0.350", "H 2.787 1.883 -0.835", "H 3.045 1.509 0.879", "H 1.959 2.850 0.414", "H 2.253 -0.705 -1.428", "H -1.205 -0.645 -2.098", "H -1.393 1.732 -2.117", "H 0.513 0.669 -3.083", "H 0.229 3.001 1.984", "H -2.148 -1.307 0.647", "H 0.957 -2.132 -0.407", "H 0.716 -3.456 0.437", "H -1.770 0.739 0.949", "H -2.730 0.081 2.010", "H -0.968 -2.522 0.093", "H -2.538 -2.454 -0.442"], "saddle 2": ["C 2.811 -0.467 1.555", "Si 1.255 0.273 0.807", "O 0.786 -1.144 -0.236", "Si -0.649 0.223 2.195", "H 1.532 1.778 1.171", "O 1.139 0.484 -2.016", "O 1.347 1.253 -0.662", "O -2.894 0.518 -1.209", "O -1.795 -1.900 -0.665", "O -1.004 1.400 -2.853", "H 3.057 0.035 2.505", "H 2.724 -1.549 1.741", "H 3.660 -0.307 0.867", "H 1.322 -1.942 -0.108", "H -0.327 0.850 3.512", "H -1.220 -1.125 2.484", "H -1.759 1.036 1.613", "H 0.952 -0.432 -1.587", "H -0.851 -1.674 -0.468", "H -2.544 -0.377 -0.957", "H -0.989 2.371 -2.832", "H -2.126 -2.336 0.135", "H -2.893 1.026 -0.383", "H -1.740 1.122 -2.228", "H 0.206 0.885 -2.377"], "the products' complex": ["C -0.541 -2.190 1.229", "Si -0.090 -0.955 -0.078", "O 1.309 -0.141 0.314", "Si 0.325 -1.872 -2.204", "H -1.283 0.838 -0.844", "O -0.924 2.066 -1.970", "O -1.358 0.122 -0.154", "O 1.110 1.116 2.690", "O 1.764 1.976 -1.425", "O -1.559 1.568 2.215", "H -0.702 -1.682 2.194", "H 0.261 -2.934 1.357", "H -1.468 -2.723 0.959", "H 1.323 0.294 1.212", "H -0.875 -2.593 -2.710", "H 0.667 -0.806 -3.185", "H 1.456 -2.839 -2.163", "H -1.097 1.775 -2.879", "H -2.176 1.126 2.817", "H 1.223 0.522 3.448", "H 2.328 1.674 -2.153", "H 1.711 1.208 -0.807", "H 0.062 2.097 -1.891", "H 0.138 1.304 2.651", "H -1.603 1.050 1.377"], "saddle 3": ["C 1.039 -2.351 -2.176", "Si 0.508 -1.492 -0.622", "O 1.747 -0.585 -0.044", "Si -0.496 -2.882 0.997", "H -0.673 -0.473 -1.048", "O -1.701 2.522 -1.155", "O -1.098 0.817 -1.088", "O 1.155 1.406 1.639", "O 0.605 3.400 -0.078", "O -1.536 0.902 1.566", "H 1.857 -3.056 -1.949", "H 1.398 -1.625 -2.923", "H 0.198 -2.920 -2.604", "H 1.575 0.119 0.640", "H -0.921 -2.082 2.174", "H -1.688 -3.547 0.408", "H 0.467 -3.923 1.445", "H -1.667 2.586 -2.124", "H -1.808 0.072 1.987", "H 1.745 1.675 2.358", "H 1.026 2.208 1.058", "H -0.262 3.131 -0.494", "H 0.437 4.266 0.324", "H -0.591 1.025 1.818", "H -1.317 0.808 -0.107"]}, "run_times": ["search by a learned potential (OrbMol-v2) plus a model of solvation, 2 runs (25 atoms): 212 to 749 s each on 32 vCPUs (AMD EPYC).", "convergence of saddles, with the descents to their ends, by B3LYP-D4 in C-PCM water, in PySCF, 4 runs (25 atoms): 489 to 551 s each on 8 vCPUs (AMD EPYC).", "relaxation of the lowest candidates by B3LYP-D4 in C-PCM water, in PySCF, 4 runs (25 atoms): 37 to 330 s each on 8 vCPUs (AMD EPYC).", "vibrations by B3LYP-D4 in C-PCM water, in PySCF, 6 runs (25 atoms): 481 to 524 s each on 16 vCPUs (AMD EPYC).", "def2-TZVPD single points in PySCF, in four functionals in SMD water, and in ωB97M-V also in C-PCM and a vacuum, 12 runs (3 to 25 atoms): 18 to 865 s each on 4 vCPUs (AMD EPYC, Intel Xeon).", "search by a learned potential (OrbMol-v2) plus a model of solvation, 4 runs (12 to 13 atoms): 20 to 167 s each on 16 vCPUs (AMD EPYC).", "relaxation of the lowest candidates by B3LYP-D4 in C-PCM water, in PySCF, 5 runs (3 to 13 atoms): 17 to 137 s each on 4 vCPUs (AMD EPYC).", "vibrations by B3LYP-D4 in C-PCM water, in PySCF, 5 runs (3 to 13 atoms): 7 to 262 s each on 4 vCPUs (AMD EPYC, Intel Xeon).", "search by a learned potential (OrbMol-v2) plus a model of solvation, 2 runs (3 to 4 atoms): 10 to 60 s each on 4 vCPUs (AMD EPYC)."]}